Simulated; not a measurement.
{"material": "Ti₃SiC₂ on AlGaN₂(10-10)", "family": "contacts to nitride semiconductors", "design": {"semiconductor": "AlGaN2", "face": "(10-10)", "contact": "Ti3SiC2"}, "name": "Ti₃SiC₂ on AlGaN₂(10-10)", "semiconductor": "AlGaN2", "semiconductor_face": "(10-10)", "contact": "Ti3SiC2", "contact_structure": "MAX phase", "contact_space_group": "P6_3/mmc", "spin": "none, so any magnetic order is left out", "terminating_element": null, "segregated_element": null, "method": "Periodic cells of alternating semiconductor and contact, each with two interfaces and its own orientation of the contact, which takes the strain. The learned potential PET-MAD chose each cell's endings and arrangement. Our DFT code then relaxed all but the semiconductor's middle in r²SCAN (PAW, 480 eV). A barrier joins r²SCAN's Fermi level to the bulk's HSE06 band edges through the electrostatic potential in that middle, with spin–orbit coupling in the valence edge. It is the named face's, and the interface energy is the mean of that face's and the opposite one's. The interface energy is against the bulk semiconductor and the strained contact, whose strain energy is the learned potential's, at the chemical potentials given, which are in the middle of any range that is left free, and against the pure element for any added atoms. That with no reservoir has each cell at the potentials that favour it least, of those that the two crystals allow with the difference between the two mixed elements held as given. A relaxation has settled once its forces are under 0.12 eV/Å and the next step promises under 0.03 eV, or once they are under 0.35 eV/Å and two steps have gained under 0.03 eV.", "check_against_measurements": {"summary": "This method failed its comparison with measurements on such contacts. Against published electron barriers of 13 contacts on GaN and AlN, it was 1.16 eV off (root mean square), though studies of n-type and p-type layers differ by more than that among themselves. Within one study, the difference between two contacts was 1.00 eV off, which is worse than the 0.42 eV of predicting none. AlGaN₂, BN, most compounds and interface energies are unchecked. That comparison came before the search was made to favour stoichiometric faces, and a rerun of most of its cases was still worse than predicting none. The calculated gaps of GaN and AlN are 3.15 and 5.61 eV, against a measured 3.43 (Liu et al., MRS Proceedings) and 6.02 (Physical Review B 82, 075208, 2010). So these values are this method's, and aren't known to be a real contact's.", "properties": {}}, "notes": ["this face is nonpolar, but the ordered crystal's two sides differ, so the barrier is one side's, and is rough, as the potential's slope in the semiconductor's middle is followed in a straight line to the face", "every interface is clean and at 0 K; the search lets the outer 3 to 4 Å of each crystal mix, which for a reactive metal can take up most or all of the contact, as that may be only 11 Å thick", "the search is short and can miss the lowest arrangement, and the barriers have no image lowering or band bending", "the k-mesh is shifted to leave out the zone's centre, so states at a band's very edge aren't sampled; a negative barrier means that the Fermi level lies in the band, and its size is rough", "VASP supplied the band edges' small steps from the k-mesh to the true extrema, and the spin–orbit shift", "the two mixed elements' chemical potentials differ as the energies of formation of AlN and GaN do, or as nearly as the contact allows", "in choosing the cells, any more or less N than a stoichiometric face has was priced at whichever end of the semiconductor's range of chemical potentials favours it least", "AlGaN₂ is an ordered crystal, which stands for the alloy with equal parts"], "caution": "Some of these results are doubtful; see the notes after them.", "electron_barrier_eV": 1.49, "hole_barrier_eV": 2.69, "hse06_band_gap_eV": 4.18, "interface_energy_J_per_m2": -1.13, "interface_energy_with_no_reservoir_J_per_m2": 1.79, "values_are": "means over the cells", "cells_without_a_result": 0, "barrier_standard_error_eV": 0.27, "barrier_standard_error_is": "from the 0.27 eV by which such a contact's cells usually scatter", "chemical_potentials_against_the_elements_eV": {"Al": -2.6, "Ga": -0.65, "N": -0.65, "Ti": -0.65, "Si": -1.95, "C": -0.97}, "cells": [{"contact_face": "(0001)", "contact_strains_percent": [2.5, -4.0], "area_angstrom2": 32.1, "formula": "C16Al16Ga18N36Si4Ti26", "electron_barrier_eV": 1.49, "hole_barrier_eV": 2.69, "interface_energy_J_per_m2": -1.13, "rough_electron_barrier_at_the_opposite_face_eV": 1.47, "k_mesh": [6, 6, 1], "largest_force_eV_per_angstrom": 0.104, "relaxation_settled": true, "thickest_mixed_layer_angstrom": 1.3, "contact_atoms": 46, "contact_atoms_over_3.6_angstrom_from_the_semiconductors": 28, "structure_from_the_learned_potential": {"lattice_angstrom": [[3.145, 5.098, 0.0], [-3.145, 5.098, 0.0], [-1.574, -0.292, 40.668]], "species": ["Ti", "Ti", "Ti", "Ti", "C", "C", "C", "C", "Ti", "Ti", "Ti", "Ti", "N", "N", "Ga", "Ga", "Al", "Al", "N", "N", "N", "N", "Ga", "Ga", "Al", "N", "Al", "N", "Ga", "N", "Ga", "N", "Al", "N", "Al", "N", "Ga", "N", "Ga", "N", "Al", "N", "Al", "N", "Ga", "N", "Ga", "N", "Al", "N", "Al", "N", "Ga", "N", "Ga", "N", "Al", "N", "Al", "N", "Ga", "N", "Ga", "N", "Al", "Al", "N", "N", "N", "N", "Ga", "Ga", "Al", "Al", "N", "N", "N", "N", "Ti", "Ti", "Ga", "Ga", "N", "N", "Ti", "Ti", "Ti", "Ti", "C", "C", "C", "C", "Ti", "Ti", "Ti", "Ti", "C", "C", "C", "C", "Ti", "Ti", "Ti", "Ti", "Si", "Si", "Si", "Si", "Ti", "Ti", "Ti", "Ti", "C", "C", "C", "C"], "cartesian_positions_angstrom": [[1.568, 5.773, -14.523], [-1.578, 5.773, -14.523], [-0.005, 8.292, -14.498], [-0.005, 3.194, -14.498], [1.568, 7.462, -13.244], [-1.578, 7.462, -13.244], [-0.005, 4.916, -13.242], [-0.005, 10.013, -13.241], [-1.578, 4.189, -12.125], [1.567, 4.189, -12.125], [-0.006, 6.579, -12.059], [-0.006, 1.482, -12.059], [-1.575, 5.67, -10.628], [1.571, 5.67, -10.628], [1.569, 7.625, -10.236], [-1.576, 7.625, -10.236], [-1.572, 5.108, -8.727], [1.573, 5.108, -8.727], [-1.572, 3.227, -8.51], [1.574, 3.227, -8.51], [-0.0, 0.581, -7.79], [-0.0, 5.679, -7.79], [0.001, 2.529, -7.652], [0.001, 7.627, -7.652], [0.001, 5.108, -5.915], [-0.0, 3.218, -5.884], [0.001, 0.011, -5.915], [-0.0, 8.316, -5.884], [-1.573, 2.55, -4.994], [1.573, 5.681, -4.994], [1.573, 2.55, -4.994], [-1.573, 5.681, -4.994], [1.573, 5.109, -3.178], [1.573, 3.217, -3.178], [-1.573, 5.109, -3.178], [-1.573, 3.217, -3.178], [0.0, 2.55, -2.27], [0.0, 0.584, -2.27], [0.0, 7.647, -2.27], [0.0, 5.681, -2.27], [0.0, 0.012, -0.454], [0.0, 8.314, -0.454], [0.0, 5.109, -0.454], [0.0, 3.217, -0.454], [1.573, 2.55, 0.454], [-1.573, 5.681, 0.454], [-1.573, 2.55, 0.454], [1.573, 5.681, 0.454], [-1.573, 5.109, 2.27], [-1.573, 3.217, 2.27], [1.573, 5.109, 2.27], [1.573, 3.217, 2.27], [0.0, 7.647, 3.178], [0.0, 5.681, 3.178], [0.0, 2.55, 3.178], [0.0, 0.584, 3.178], [0.0, 5.109, 4.994], [0.0, 3.217, 4.994], [0.0, 0.012, 4.994], [0.0, 8.314, 4.994], [-1.572, 2.556, 5.907], [1.572, 5.688, 5.892], [1.573, 2.556, 5.907], [-1.573, 5.688, 5.892], [1.574, 5.11, 7.677], [-1.572, 5.11, 7.677], [-1.573, 3.216, 7.758], [1.573, 3.216, 7.758], [0.0, 0.597, 8.57], [0.0, 5.694, 8.57], [0.0, 2.553, 8.673], [0.0, 7.651, 8.673], [0.002, 5.082, 10.308], [0.002, 10.179, 10.308], [0.0, 8.342, 10.52], [0.0, 3.245, 10.52], [-1.572, 5.789, 11.218], [1.574, 5.789, 11.218], [0.001, 7.302, 12.004], [0.001, 2.205, 12.004], [1.571, 4.828, 12.875], [-1.575, 4.828, 12.875], [1.572, 2.832, 13.315], [-1.573, 2.832, 13.315], [-0.004, 3.75, 14.757], [-0.004, 8.847, 14.757], [1.569, 6.412, 14.886], [-1.576, 6.412, 14.886], [-1.575, 4.624, 15.955], [1.57, 4.624, 15.955], [-0.003, 7.178, 15.957], [-0.003, 2.081, 15.957], [-0.003, 5.453, 17.224], [-0.003, 0.355, 17.224], [1.569, 2.938, 17.243], [-1.576, 2.938, 17.244], [-0.002, 3.764, 18.546], [-1.575, 6.312, 18.545], [1.57, 6.312, 18.545], [-0.002, 8.862, 18.546], [-0.002, 2.048, 19.652], [-1.575, 4.602, 19.657], [1.571, 4.602, 19.657], [-0.002, 7.146, 19.652], [-1.578, 2.857, 21.693], [-0.006, 0.306, 21.694], [-0.006, 5.404, 21.694], [1.567, 2.857, 21.693], [-0.006, 2.053, 23.727], [-1.578, 4.597, 23.734], [1.567, 4.597, 23.734], [-0.006, 7.151, 23.727], [-0.005, 3.762, 24.839], [-1.578, 6.312, 24.837], [1.567, 6.312, 24.837], [-0.005, 8.859, 24.839]]}, "structure_relaxed_in_r2scan": {"lattice_angstrom": [[3.145, 5.098, 0.0], [-3.145, 5.098, 0.0], [-1.575, -0.306, 40.613]], "species": ["Ti", "Ti", "Ti", "Ti", "C", "C", "C", "C", "Ti", "Ti", "Ti", "Ti", "N", "N", "Ga", "Ga", "Al", "Al", "N", "N", "N", "N", "Ga", "Ga", "Al", "N", "Al", "N", "Ga", "N", "Ga", "N", "Al", "N", "Al", "N", "Ga", "N", "Ga", "N", "Al", "N", "Al", "N", "Ga", "N", "Ga", "N", "Al", "N", "Al", "N", "Ga", "N", "Ga", "N", "Al", "N", "Al", "N", "Ga", "N", "Ga", "N", "Al", "Al", "N", "N", "N", "N", "Ga", "Ga", "Al", "Al", "N", "N", "N", "N", "Ti", "Ti", "Ga", "Ga", "N", "N", "Ti", "Ti", "Ti", "Ti", "C", "C", "C", "C", "Ti", "Ti", "Ti", "Ti", "C", "C", "C", "C", "Ti", "Ti", "Ti", "Ti", "Si", "Si", "Si", "Si", "Ti", "Ti", "Ti", "Ti", "C", "C", "C", "C"], "cartesian_positions_angstrom": [[1.571, 5.796, -14.515], [-1.575, 5.796, -14.515], [-0.002, 8.318, -14.488], [-0.002, 3.22, -14.488], [1.571, 7.481, -13.224], [-1.575, 7.481, -13.224], [-0.002, 4.935, -13.226], [-0.002, 10.033, -13.226], [-1.575, 4.197, -12.126], [1.571, 4.197, -12.126], [-0.002, 6.6, -12.08], [-0.002, 1.502, -12.08], [-1.574, 5.668, -10.616], [1.571, 5.668, -10.616], [1.571, 7.611, -10.237], [-1.574, 7.611, -10.237], [-1.573, 5.108, -8.739], [1.572, 5.108, -8.739], [-1.573, 3.227, -8.505], [1.572, 3.227, -8.505], [-0.0, 0.583, -7.779], [-0.0, 5.68, -7.779], [-0.0, 2.532, -7.654], [-0.0, 7.629, -7.654], [-0.0, 5.108, -5.925], [-0.0, 3.218, -5.874], [-0.0, 0.011, -5.925], [-0.0, 8.315, -5.874], [-1.573, 2.55, -4.994], [1.573, 5.681, -4.994], [1.573, 2.55, -4.994], [-1.573, 5.681, -4.994], [1.573, 5.109, -3.178], [1.573, 3.217, -3.178], [-1.573, 5.109, -3.178], [-1.573, 3.217, -3.178], [0.0, 2.55, -2.27], [0.0, 0.584, -2.27], [0.0, 7.647, -2.27], [0.0, 5.681, -2.27], [0.0, 0.012, -0.454], [0.0, 8.314, -0.454], [0.0, 5.109, -0.454], [0.0, 3.217, -0.454], [1.573, 2.55, 0.454], [-1.573, 5.681, 0.454], [-1.573, 2.55, 0.454], [1.573, 5.681, 0.454], [-1.573, 5.109, 2.27], [-1.573, 3.217, 2.27], [1.573, 5.109, 2.27], [1.573, 3.217, 2.27], [0.0, 7.647, 3.178], [0.0, 5.681, 3.178], [0.0, 2.55, 3.178], [0.0, 0.584, 3.178], [0.0, 5.109, 4.994], [0.0, 3.217, 4.994], [0.0, 0.012, 4.994], [0.0, 8.314, 4.994], [-1.573, 2.555, 5.917], [1.573, 5.689, 5.886], [1.573, 2.555, 5.917], [-1.573, 5.689, 5.886], [1.572, 5.112, 7.682], [-1.573, 5.112, 7.682], [-1.573, 3.217, 7.754], [1.572, 3.217, 7.754], [-0.001, 0.602, 8.559], [-0.001, 5.699, 8.559], [-0.001, 2.557, 8.692], [-0.001, 7.655, 8.692], [-0.001, 5.095, 10.318], [-0.001, 10.193, 10.318], [-0.002, 8.36, 10.514], [-0.002, 3.263, 10.514], [-1.574, 5.8, 11.207], [1.571, 5.8, 11.207], [-0.002, 7.312, 12.0], [-0.002, 2.215, 12.0], [1.57, 4.785, 12.841], [-1.575, 4.785, 12.841], [1.57, 2.768, 13.321], [-1.575, 2.768, 13.321], [-0.003, 3.762, 14.746], [-0.003, 8.86, 14.746], [1.57, 6.41, 14.872], [-1.576, 6.41, 14.872], [-1.576, 4.629, 15.946], [1.569, 4.629, 15.946], [-0.003, 7.186, 15.949], [-0.003, 2.089, 15.949], [-0.003, 5.466, 17.209], [-0.003, 0.368, 17.209], [1.569, 2.948, 17.236], [-1.576, 2.948, 17.236], [-0.004, 3.78, 18.514], [-1.576, 6.325, 18.52], [1.569, 6.325, 18.52], [-0.004, 8.878, 18.514], [-0.004, 2.061, 19.628], [-1.576, 4.616, 19.637], [1.569, 4.616, 19.637], [-0.004, 7.159, 19.628], [-1.577, 2.862, 21.669], [-0.004, 0.338, 21.669], [-0.004, 5.435, 21.669], [1.569, 2.862, 21.669], [-0.004, 2.055, 23.711], [-1.577, 4.604, 23.71], [1.569, 4.604, 23.71], [-0.004, 7.153, 23.711], [-0.004, 3.773, 24.818], [-1.577, 6.32, 24.825], [1.569, 6.32, 24.825], [-0.004, 8.87, 24.818]]}}], "notes_on_the_results": {"notes": ["in cell 1 one or more of the contact's atoms have at least four N neighbours, as in their nitride, which the mixed layer's thickness can miss; the barrier is that of this reacted interface", "a negative interface energy may mean that the two crystals gain by reacting, or may come from where a free chemical potential was put in its range. The barrier is that of the arrangements found, and another search could give a different one", "the search could add or remove atoms at the chemical potentials given, as if from a reservoir, and the interface energy includes what that gained; had the two crystals been their only source, with pure elements left over or the alloy's proportions shifted, the same cells would give 1.79 J/m², or less if those elements reacted in turn"]}, "run_times": ["structure search with the learned potential PET-MAD (116 atoms): 852 s on 16 vCPUs (AMD EPYC).", "r²SCAN relaxation in our DFT code (116 atoms): 181 s on 16 vCPUs (AMD EPYC).", "r²SCAN single point in our DFT code (116 atoms): 326 s on 16 vCPUs (AMD EPYC)."]}